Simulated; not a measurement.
{"formula": "Rb2NaMnF6", "space_group": "I4/mmm", "property": "relaxed structure and formation energy", "method": {"name": "r²SCAN+U (U = 1.7 eV on Mn)", "program": "dft", "known_error": "On oxides and halides with a U in our tests, it missed measured formation enthalpies by 0.03 eV per atom and volumes by 1% on average. Its competing phases and elements may have used any of our builds. Put on one zero, their energies agreed within 0.13 meV per atom in nine of ten, but about one magnetic run in fifty ended in another state."}, "notes": ["A learned potential took the relaxation's first steps, and DFT finished it. No distortion of lower symmetry was looked for, except any that an order of spins or orbitals brings, so the crystal may be unstable against one.", "The hull is built from a list of measured and predicted phases of these elements, in the same method. Most of those were relaxed by a learned potential and then loosely by DFT, which in a few left the potential's cell as it was.", "The energies of the metals with a U, and of O₂, F₂ and Cl₂, each have a shift that is fitted to measured formation enthalpies.", "In our tests on fluorides of Cr and Co, the method favoured the metal's higher valence by about 0.2 eV per metal atom, which bears on the energy above the hull.", "A label such as F1 counts that element's sites, in the structure's order.", "The formation energy is relative to bcc Rb, bcc Na, Mn's fitted energy and F₂'s fitted energy.", "In our tests on five chlorides and bromides, the gap in r²SCAN with a U was up to 1.5 eV too narrow. We have tested no fluoride, whose gap may be several eV too narrow.", "r²SCAN+U can choose the wrong magnetic order, or give one to a crystal that really has none."], "caution": "Some of these results are doubtful; see the notes after them.", "structure": {"cell": {"a": 5.879, "c": 8.704}, "sites": [["Rb", "4d", 0, 0.5, 0.25], ["Na", "2a", 0, 0, 0], ["Mn", "2b", 0, 0, 0.5], ["F", "4e", 0, 0, 0.2587], ["F", "8h", 0.2747, 0.2747, 0]], "relaxed_in": "r²SCAN+U (U = 1.7 eV on Mn)", "before_relaxation": {"source": "a measured one from the Crystallography Open Database", "space_group": "I4/mmm", "cell": {"a": 5.915, "c": 8.66}, "sites": [["Rb", "4d", 0, 0.5, 0.25], ["Na", "2a", 0, 0, 0], ["Mn", "2b", 0, 0, 0.5], ["F", "4e", 0, 0, 0.269], ["F", "8h", 0.279, 0.279, 0]]}}, "values": {"formation_energy_eV_per_atom": -3.023, "energy_above_hull_meV_per_atom": 0, "band_gap_eV": 1.67, "gap_is_direct": false, "least_direct_gap_eV": 1.73, "density_g_per_cm3": 4.01, "volume_Å3_per_atom": 15.04, "magnetic_order": "ferromagnetic", "kind_of_order_is_decided_in_this_method": false, "net_moment_μB_per_formula_unit": 4.0, "dimensions_of_bonding": 3, "is_polar": false, "nearest_neighbours_Å": {"Mn–F": 1.87, "Na–F": 2.25, "Rb–F": 2.94}, "neighbours": {"Rb": "12 F (4 at 2.94 and 8 at 3.02 Å) [RbF₁₂ cuboctahedron]", "Na": "6 F (2 at 2.25 and 4 at 2.28 Å) [NaF₆ octahedron]", "Mn": "6 F (4 at 1.87 and 2 at 2.10 Å) [MnF₆ octahedron, uneven bonds]", "F1": "1 Mn at 2.10 Å, 1 Na at 2.25 Å and 4 Rb at 2.94 Å", "F2": "1 Mn at 1.87 Å, 1 Na at 2.28 Å and 4 Rb at 3.02 Å"}, "shortest_distances_of_other_pairs_Å": {"Rb–Na": 3.66, "Rb–Mn": 3.66}, "lowest_mixture_of_other_formulas": [{"formula": "Rb2MnF5", "space_group": "P4/mmm", "share_of_atoms": 0.8, "formation_energy_eV_per_atom": -2.996, "structure_is_from": "the Materials Project"}, {"formula": "NaF", "space_group": "Fm-3m", "share_of_atoms": 0.2, "formation_energy_eV_per_atom": -2.962, "structure_is_from": "the Materials Project"}], "energy_above_that_mixture_meV_per_atom": -34}, "measured": ["Measured at an unlisted temperature: a = 5.915 Å and c = 8.660 Å (Siebert and Hoppe, Zeitschrift für anorganische und allgemeine Chemie 391, 117, 1972; COD 1532271). The relaxed volume is 0.7% smaller. In the measured cell, the relaxed fractional coordinates put every atom within 0.09 Å of its measured place.", "Measured: volume 15.15 Å³/atom (diffraction)."], "notes_on_the_results": {"notes": ["The lowest orders that were compared lie within 1 meV per magnetic atom of each other, so in this method the crystal would order only below about 10 K, if at all, unless other pairs of spins couple more strongly.", "Through its 6 F, Na shares corners with 6 Mn. Through its 6 F, Mn shares corners with 6 Na. That count leaves out Rb.", "No other structure of this formula was found to lie lower.", "The relaxed crystal is itself among the listed phases, one from the Materials Project, and the Materials Project or the COD lists a sample in its space group.", "The magnetic order is undecided, since the lowest states are too close to rank with confidence.", "The gap depends on the order: in r²SCAN+U and on the same k-points, another state, with opposed spins and no net moment, has a gap that is 0.16 eV wider.", "Occupations of the d shells' natural orbitals, out of 1 for each spin, with U = 1.7 eV on Mn: Mn, majority 1.00 × 2, 0.99 × 2, 0.34 and minority 0.21, 0.14, 0.08, 0.06 × 2.", "The electrons with a U may settle in several states, and this is the lowest that a search found in this cell.", "The band gap is indirect, from Γ to the zone-boundary point k = (0.5, 0.5, 0.5). Both edges of the gap belong to the majority spin. The least direct gap within one spin lies at the zone-boundary point k = (0.5, 0.5, 0.5). Here k is in the reciprocal axes of the conventional cell."]}, "run_times": {"relaxation_and_ground_state": ["r²SCAN+U single point, 8 runs (spin-polarised): from 7 s (10 atoms, 4×4×4 k-mesh, light settings) to 11 s (20 atoms, 32 k-points, light settings) on 4 vCPUs (AMD EPYC), summing to 72 s.", "r²SCAN+U single point (20 atoms, 216 k-points, spin-polarised): 21 s on 16 vCPUs (AMD EPYC).", "r²SCAN+U search for the lowest filling of the orbitals, 2 runs (10 atoms, 16 k-points, spin-polarised, light settings): 5 to 8 s each on 4 vCPUs (AMD EPYC).", "r²SCAN+U relaxation (10 atoms, 75 k-points, spin-polarised, 9 steps): 17 s on 4 vCPUs (AMD EPYC).", "r²SCAN+U relaxation, 2 runs (10 atoms, spin-polarised, 2 steps): 8 s (245 k-points) and 11 s (432 k-points) on 16 vCPUs (AMD EPYC).", "r²SCAN+U single point with band energies (10 atoms, 432 k-points, bands at 60 k-points, spin-polarised): 8 s on 16 vCPUs (AMD EPYC).", "r²SCAN+U single point with band energies, 2 runs (10 atoms, 432 k-points, spin-polarised): 15 s (bands at 10 k-points) and 17 s (bands at 17 k-points) on 4 vCPUs (AMD EPYC).", "Together these used 22 vCPU-minutes."]}}